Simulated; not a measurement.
{"material": "Pn-3m SiC₂N₄(110), distorted by relaxation, on Fm-3m CoSi₂(110)", "what": "A dielectric film's permittivity, and the inverse capacitance of its ideal interface, calculated in r²SCAN+rVV10", "check_against_measurements": "The interface capacitance from this method failed its check against measurements, so it is only an ideal, abrupt interface's and shouldn't be taken for a real device's. On six measured capacitors it did worse than guessing, being about 60 m²/F too low for two of amorphous Al₂O₃, for which sapphire stood in, and from 7 too low to 9 too high for the others. The permittivities were far better than guessing, but also missed the bars that were set beforehand: the static one through a few crystals with soft modes, and the electronic one narrowly.", "cell": {"method": "Both lattices are from r²SCAN+rVV10 in VASP, and the electrode is strained to fit the film. This is the pair's smallest fit, whose faces needn't be those that would grow. The learned potential PET-MAD, with D3's dispersion, relaxed 32 placings and chose the endings and how the two lie. r²SCAN+rVV10 in our DFT code then relaxed the stack to 0.01 eV/Å, within any symmetry that it nearly had, and with the electrode's last 3 Å held where that potential left it. The DFT runs have no spin. It wasn't searched for unstable modes, and nothing tests whether the two would react.", "film": {"bulk_lattice_lengths_A": [6.639, 6.639, 6.639], "atoms": 70, "thickness_between_outer_atoms_A": 17.8, "plane_at_the_interface_before_relaxing": "1 N"}, "electrode": {"bulk_lattice_lengths_A": [5.308, 5.308, 5.308], "atoms": 54, "thickness_between_outer_atoms_A": 9.3, "plane_at_the_interface_before_relaxing": "3 Co and 6 Si", "strain_in_the_plane": "+2.1% and +2.1%"}, "shortest_distance_across": "1.94 Å, from the electrode's Si to the film's N"}, "warnings": ["Some of these results are doubtful; see the notes after them."], "with_frozen_ions": {"method": "r²SCAN+rVV10, with electrons and then holes drawn in by a charged sheet over the film. The ions are frozen.", "program": "our DFT code", "no_value": "The gate changed the filling of the film's own levels by more than our limit, which is 2% of the added carriers, with both electrons and holes. That says nothing of a real stack's leakage, since this functional's gaps are too narrow and the levels may belong to the film's cut faces."}, "bulk_crystal": {"method": "The dielectric response of the film's bulk crystal in r²SCAN+rVV10, along the film's normal, at 0 K and in a fixed cell", "program": "our DFT code", "known_error": "Against measurements, the electronic value was 5% too high on average (41 crystals). The static one was a median of 5% off (43), but up to 60% too high where a mode is soft, and over three times too high in rutile.", "why_null": "The crystal has an unstable mode at 0 K, and so no static permittivity.", "pressure_at_this_lattice_GPa": -0.1, "static_permittivity": null, "electronic_permittivity": 2.49}, "structure": {"about": "As relaxed above. The first 70 atoms are the film's.", "cell_in_the_plane_A": [[6.639, 0.0], [0.0, 9.39]], "symbols": "N C N Si Si C C N N N N N N C C N N Si Si C C N N N N N N C C N N Si Si C C N N N N N N C C N N Si Si C C N N N N N N C C N N Si Si C C N N N N N C N Co Si Si Co Si Si Co Si Si Co Si Si Co Si Si Co Si Si Co Si Si Co Si Si Co Si Si Co Si Si Co Si Si Co Si Si Co Si Si Co Si Si Co Si Si Co Si Si Co Si Si Co Si Si", "positions_A": "1.64 -0.13 33.25; 1.01 -1.04 33.66; 0.35 -2.04 34.12; 5.87 -2.77 33.16; 3.83 2.03 31.94; 4.38 -0.65 32.31; 4.88 4.09 33.42; 4.25 0.45 31.79; 4.53 -1.77 32.69; 4.56 2.95 33.11; 5.20 5.18 33.79; 2.21 2.45 31.69; -0.10 -3.24 31.60; 1.28 1.86 31.19; 0.93 -3.04 31.03; 0.33 1.33 30.66; 1.97 -2.83 30.43; -0.83 1.64 29.50; 3.00 -3.10 29.18; 4.18 3.74 29.84; 4.67 -0.84 29.00; 3.81 4.78 29.45; 4.55 2.62 30.30; 4.22 -1.95 29.06; 5.17 0.25 28.84; 2.20 -3.27 27.69; -0.29 2.65 28.25; 1.09 -3.04 27.27; 0.61 2.67 27.43; -0.02 -2.85 26.85; 1.48 2.78 26.61; -0.97 -2.41 25.50; 2.60 2.30 25.43; 4.00 -0.12 25.85; 4.25 4.58 25.21; 3.26 0.83 25.90; 4.71 -1.09 25.89; 3.82 3.46 25.32; 4.72 5.68 25.04; 1.81 2.14 23.95; 0.07 -2.02 24.23; 1.31 2.66 22.98; 1.20 -1.71 23.93; 0.84 3.13 21.97; 2.33 -1.41 23.63; -0.55 3.48 21.08; 3.22 -1.11 22.22; 4.85 5.98 21.68; 4.54 1.29 21.92; 4.19 6.95 21.90; 5.56 5.02 21.46; 4.16 0.28 22.45; 4.88 2.35 21.44; 2.13 -0.84 20.95; -0.14 3.38 19.44; 0.96 8.62 20.67; 0.55 3.57 18.47; 6.42 8.72 20.38; 1.22 3.74 17.46; 5.69 8.53 18.84; 2.98 3.91 17.35; 4.12 1.47 18.32; 4.18 6.14 18.52; 3.57 2.52 18.14; 4.62 0.39 18.56; 3.42 5.20 18.41; 4.95 7.04 18.73; 0.38 8.58 17.76; 1.15 9.23 17.13; 1.87 0.50 16.36; 2.02 0.62 6.00; 1.91 7.74 6.04; 6.54 9.16 6.04; 5.33 0.62 7.76; 0.88 1.42 7.78; 3.15 9.21 7.78; 2.01 0.62 9.62; 1.99 7.68 9.62; 6.48 9.20 9.61; 5.33 0.61 11.43; 0.86 1.43 11.44; 3.15 9.20 11.45; 2.00 0.65 13.26; 1.99 7.69 13.29; 6.46 9.19 13.29; 5.29 0.62 15.06; 0.82 1.40 15.00; 3.13 9.18 15.06; 4.23 3.75 6.00; 4.13 1.48 6.04; 2.12 2.90 6.04; 0.91 3.75 7.76; 3.10 4.55 7.78; 5.36 2.95 7.78; 4.23 3.75 9.62; 4.19 1.43 9.62; 2.04 2.96 9.64; 0.91 3.75 11.50; 3.10 4.54 11.47; 5.36 2.95 11.47; 4.23 3.74 13.33; 4.19 1.42 13.28; 2.02 2.99 13.39; 0.83 3.73 15.30; 3.13 4.56 15.11; 5.35 2.89 15.08; 6.44 6.88 6.00; 6.34 4.61 6.04; 4.33 6.03 6.04; 3.12 6.88 7.76; 5.31 7.68 7.78; 0.94 6.08 7.78; 6.45 6.87 9.62; 6.42 4.54 9.64; 4.27 6.07 9.62; 3.13 6.88 11.44; 5.31 7.67 11.45; 0.95 6.07 11.45; 6.46 6.85 13.29; 6.44 4.51 13.38; 4.27 6.08 13.28; 3.13 6.86 15.06; 5.23 7.72 15.03; 1.00 6.06 15.05"}, "notes_on_the_results": {"warnings": ["In the film's middle, bonds have changed by 0.01 Å rms and the spacing by −19.8%. So it is no longer quite the named crystal."]}, "run_times": ["structure search with the learned potential PET-MAD and D3 (124 atoms): 549 s on 16 vCPUs (AMD EPYC).", "r²SCAN+rVV10 relaxation of the stack in our DFT code (124 atoms): 2,134 s on 16 vCPUs (AMD EPYC).", "r²SCAN+rVV10 gating of the stack with frozen ions in our DFT code, 2 runs (124 atoms): 347 to 516 s each on 16 vCPUs (AMD EPYC).", "r²SCAN+rVV10 dielectric response of the bulk crystal in our DFT code (14 atoms): 50 s on 16 vCPUs (AMD EPYC)."]}